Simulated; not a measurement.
{"formula": "Zr6OS", "space_group": "R-3", "property": "electric field gradients and quadrupole couplings", "method": {"name": "r²SCAN", "program": "dft", "known_error": "In our tests on 74 crystals, 83 quadrupole couplings of various elements lay typically 10% from the measured ones, and within 25% four times in five, though small ones can be far off."}, "notes": ["The gradients are for atoms at rest. Vzz is the tensor's principal value of largest size. A coupling is the size of eQVzz/h, for the isotope's tabulated quadrupole moment Q (Stone, IAEA, INDC(NDS)-0833, 2021)."], "caution": "Some of these results are doubtful; see the notes after them.", "structure": {"cell": {"a": 5.797, "c": 16.394}, "sites": [["Zr", "18f", 0.0045, 0.3462, 0.5897], ["O", "3a", 0, 0, 0], ["S", "3b", 0, 0, 0.5]], "relaxed_in": "r²SCAN", "starting_structure": "a calculated one from the Alexandria database"}, "values": {"sites": {"Zr": {"Vzz_1e21_V_per_m2": -5.35, "asymmetry": 0.52, "isotope": "91Zr", "quadrupole_coupling_size_MHz": 22.7, "highest_NQR_line_MHz": 6.51}, "O": {"Vzz_1e21_V_per_m2": -0.25, "asymmetry": 0.0, "Vzz_axis": "along c", "isotope": "17O", "quadrupole_coupling_size_MHz": 0.153, "highest_NQR_line_MHz": 0.046}, "S": {"Vzz_1e21_V_per_m2": -0.8, "asymmetry": 0.0, "isotope": "33S", "quadrupole_coupling_size_MHz": 1.34, "highest_NQR_line_MHz": 0.668}}}, "ground_state": {"method": "r²SCAN", "program": "dft", "energy_above_hull_meV_per_atom": 56, "magnetic_order": "none"}, "notes_on_the_results": {"notes": ["By Löwdin's projections, O's p orbital along the axis of Vzz holds 1.65 electrons, and the two across it 1.64 each on average. These counts move charge from anions to cations, so they compare only between sites with like neighbours, and to about 0.03 electron. In our tests an imbalance of under 0.2 electron followed the gradient poorly.", "At Zr and S, a coarser mesh of k-points may change the gradient by up to a quarter, or by 0.04 × 10²¹ V/m² where it is small."]}, "run_times": {"this_property": ["r²SCAN single point with electric field gradients, 2 runs (8 atoms): 9 s (11×11×11 k-mesh) and 17 s (14×14×14 k-mesh) on 16 vCPUs (AMD EPYC).", "r²SCAN single point (8 atoms, 675 k-points): 21 s on 4 vCPUs (AMD EPYC).", "Together these used 8.3 vCPU-minutes."]}}